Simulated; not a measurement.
{"formula": "Gd3Pd7P4", "space_group": "C2/m", "property": "magnetic moments under pressure", "method": {"name": "r²SCAN, from cells of slightly less and more volume with the shape and atoms relaxed, at 0 K", "program": "dft", "known_error": "In our tests of r²SCAN on three strongly magnetic metals, the net moment's fall with pressure was within 12% of the measured one in two of them, but three times too small in YFe₂, and in 29 crystals whose d ln m/d ln V was 1 or more, another meta-GGA found no magnetic order in half, and typically differed by a factor of two in the rest."}, "notes": ["The remaining notes are on the crystal's structure and ground state.", "r²SCAN can choose the wrong magnetic order in a metal."], "caution": "The crystal's structure or ground state is in some doubt; see the notes after the results.", "structure": {"cell": {"a": 15.413, "b": 4.008, "c": 9.419, "beta": 125.78}, "sites": [["Gd", "2a", 0, 0, 0], ["Gd", "4i", 0.3194, 0, 0.3231], ["Pd", "2c", 0, 0, 0.5], ["Pd", "4i", 0.1669, 0, 0.4191], ["Pd", "4i", 0.3046, 0, 0.9704], ["Pd", "4i", 0.4906, 0, 0.7166], ["P", "4i", 0.1055, 0, 0.8191], ["P", "4i", 0.341, 0, 0.7459]], "relaxed_in": "r²SCAN", "starting_structure": "a calculated one from the Materials Project"}, "values": {"log_moment_slope_with_log_volume": 0.02, "hydrostatic_bulk_modulus_GPa": 139}, "ground_state": {"method": "r²SCAN", "program": "dft", "energy_above_hull_meV_per_atom": 10, "magnetic_order": "antiferromagnetic", "kind_of_order_is_decided_in_this_method": false}, "notes_on_the_results": {"notes": ["With 2% less and more volume (steps of 0.02 in ln V), and the shape and atoms relaxed, in the same magnetic order, the pressure changes by +2.93 and −2.63 GPa, which is a bulk modulus of 139 GPa. Each 1% of volume changes a by 0.35%, b by 0.35% and c by 0.31%, and the angles too.", "The integral of the spin density's size, which is 1.56 μB per atom, changes by −0.04% when squeezed and by +0.04% when stretched, so d ln m/d ln V is 0.02.", "The remaining notes are on the crystal's structure and ground state.", "The magnetic order is undecided, since the lowest states are too close to rank with confidence."]}, "run_times": {"this_property": ["r²SCAN relaxation in a fixed cell, 9 runs (28 atoms, 210 k-points, spin-polarised): from 5.0 min (3 steps) to 7.5 min (4 steps) on 16 vCPUs (AMD EPYC), summing to 57 min."]}}